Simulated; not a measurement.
{"formula": "ZrCoSb", "space_group": "F-43m", "property": "dielectric response", "method": {"name": "r²SCAN perturbation theory, at 0 K", "program": "dft"}, "notes": ["In our tests on crystals that have gaps under 1.5 eV and no Pb or Bi, the electronic permittivity was up to 40% off.", "The indices and the reflectance, at normal incidence, hold well below the gap and above the vibrations, and the polarisability is by Clausius and Mossotti's relation.", "The listed frequencies are harmonic, at Γ and transverse, with each degenerate set given once. Stability away from Γ wasn't calculated.", "The static permittivity is for a cell that keeps its shape, so it leaves out any part from a piezoelectric strain.", "The values leave out spin–orbit coupling.", "The remaining notes are on the crystal's structure and ground state.", "The gap in r²SCAN is typically 20 to 30% too narrow, by our tests."], "caution": "Some of these results are doubtful; see the notes after them.", "values": {"static_permittivity": 26.3, "electronic_permittivity": 17.0, "ionic_permittivity": 9.27, "refractive_index": 4.13, "principal_refractive_indices": [4.127, 4.127, 4.127], "birefringence": 0.0, "reflectance_below_the_gap": 0.372, "electronic_polarisability_Å3_per_formula_unit": 11.2, "static_permittivity_tensor": [[26.3, 0, 0], [0, 26.3, 0], [0, 0, 26.3]], "electronic_permittivity_tensor": [[17.0, 0, 0], [0, 17.0, 0], [0, 0, 17.0]], "born_charges_e": [{"site": "Zr", "mean": 3.06}, {"site": "Co", "mean": -5.02}, {"site": "Sb", "mean": 1.96}], "infrared_active_frequencies_cm-1": [205, 233], "permittivity_that_each_adds": [0.68, 8.59], "other_optical_frequencies_cm-1": [], "highest_polar_longitudinal_frequency_cm-1": 288}, "structure": {"cell": {"a": 6.065}, "sites": [["Zr", "4a", 0, 0, 0], ["Co", "4c", 0.25, 0.25, 0.25], ["Sb", "4b", 0.5, 0.5, 0.5]], "relaxed_in": "r²SCAN", "starting_structure": "a calculated one from the Open Quantum Materials Database"}, "ground_state": {"method": "r²SCAN", "program": "dft", "energy_above_hull_meV_per_atom": 0, "magnetic_order": "none"}, "notes_on_the_results": {"notes": ["The k-mesh may be coarse for the vibrations. It wasn't refined further, since a small error in their forces would change the static permittivity by under 4%.", "Of the 9.27 that the ions add to the mean permittivity, 8.59 comes from the vibration at 233 cm⁻¹ (kinetic energy 66% Co and 34% Zr). The lowest vibration that adds 0.1 or more is at 205 cm⁻¹ (55% Sb, 33% Zr and 13% Co), and adds 0.68. The polar vibrations' mean frequency, weighted by what each adds and taken over inverse squares, is 231 cm⁻¹.", "The lowest optical vibration's kinetic energy is 55% Sb, 33% Zr and 13% Co, and the highest one's 66% Co and 34% Zr."], "on_the_method": {"known_error": "In our tests against measurements, in r²SCAN, electronic permittivities over 5, in transition metals' compounds, were typically 16% too high (12 crystals), and static ones from 20 to 40 were 16% off (20, mostly measured at room temperature)."}}, "run_times": {"this_property": ["r²SCAN DFPT Γ-point phonons, permittivity and Born charges with their ground state (3 atoms, 7×7×7 k-mesh, further k-points of its own for the field's response): 14 s on 4 vCPUs (AMD EPYC)."]}}